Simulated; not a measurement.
{"material": "amorphous SiO₂/largely crystalline HfO₂ with an oxide layer of 75% V and 25% Sc", "family": "dipole layers between amorphous silica and largely crystalline hafnia", "design": {"dopant": "V", "codopant": "Sc", "share": 25}, "added_cations_1e14_per_cm2": {"Sc": 1.81, "V": 5.44}, "method": "Learned potentials made this structure. NEP89 quenched the two films, and PET-MAD relaxed them, and then, with every mass set to 25 u, melted the middle of the stack at 5000 K, held it at 3200 K for 4.5 ps, cooled it to 1400 K in 9 ps and then to 100 K, and relaxed it. r²SCAN at 500 eV (PAW, Γ point, dipole correction) then relaxed it for up to 12 steps, towards 0.12 eV/Å. Atoms tagged 0 stayed where the potentials put them, and those tagged 2 moved as one body. The undoped stacks' and crystalline oxides' values were calculated beforehand in the DFT code, with the same PAW files. A threshold shift is the vacuum step of a blank, which is the same stack with a layer of HfO₂, less this stack's.", "check_against_measurements": "This method missed its check: for six elements, differences between mean shifts were 0.32 V off, where 0.25 was allowed and predicting no change gives 0.44. That supports a large change's direction, and not its size. The other quantities are unchecked. Measured with Sc alone, in other stacks: −0.05 V for a whole film of its oxide, with fixed charge taken out (Adachi et al., ECS Transactions 11(4), 157, 2007). No measured shift was compared for V.", "limits": "There is no silicon channel, gate metal or fixed charge, and the layer was put at the interface by hand. The potentials have no explicit long-range electrostatics. PET-MAD's energies favour large dipoles more than r²SCAN's do, so it probably exaggerates differences between layers. The slab's free faces can set its gap. The melt's height is fixed by an assumed volume for each oxide, which the added thickness mostly repeats.", "note": "This is one small glass. Its step scatters from glass to glass by 0.6 to 1.2 V, depending on the layer, so only the mean of many is a prediction. A state's shares are as the DFT code divides it among the atoms, and another division would give other shares.", "zero_of_the_shifts": "The blank only adds HfO₂ to HfO₂, which should shift nothing, yet its vacuum step lies 0.26 ± 0.05 V from that of the stack with no layer, for an unknown cause. So the zero of these shifts is unsure by about that much, and those from the blank were mostly more negative than the measured ones. This layer's mean shift is negative from the blank and positive from the stack with no layer, so the calculation doesn't show which way it moves a threshold.", "threshold_shift_of_all_cells_V": {"mean": -0.127, "standard_error": 0.072, "cells": 121, "mean_from_the_stack_with_no_layer": 0.141}, "r2SCAN": {"vacuum_step_hafnia_less_silica_eV": 0.751, "slab_gap_eV": 2.13, "highest_filled_state_shares": {"O": 0.95, "Si": 0.0, "Hf": 0.05, "Sc": 0.0, "V": 0.0}, "lowest_empty_state_shares": {"O": 0.23, "Si": 0.0, "Hf": 0.04, "Sc": 0.0, "V": 0.73}, "threshold_shift_V": -2.133, "largest_force_left_eV_per_angstrom": 0.104, "dopants": {"Sc": {"effective_coordination_number": 5.7, "oxygen_bond_angstrom": 2.104, "share_of_its_oxygens_on_Si": 0.17, "share_of_its_oxygens_on_Hf": 0.92}, "V": {"effective_coordination_number": 3.86, "oxygen_bond_angstrom": 1.732, "share_of_its_oxygens_on_Si": 0.16, "share_of_its_oxygens_on_Hf": 0.68}}, "Si_O_Si_bridges": 44, "oxygens_on_one_Si": 7, "O_O_bonds": 0}, "structure_from_the_learned_potentials": {"cell_angstrom": [10.5, 10.5, 30.0], "elements": "O O O O O O O O Si O Si O O O Si O Si O O Si O Si O O Si Si Si O O O Si O O O Si O Si O O O Si O O O O O O O O Si Si Si Si O Si O O O O Si O O Si O Si O Si O O O Si Si Hf O O Hf Hf O O O O Hf O O O O O Hf O Hf O O O O Hf O O Hf O Hf O Hf O O O O O O Hf O O O O Hf Hf Hf O Hf O O Hf O O O Hf O Hf O O O Hf Hf O O Hf O Hf O O O Hf O Hf O O O O O O O Sc O V O O V V O V O O Sc O O V O V O O O", "tags": "00101010110110110010100000011110010101010110100010100010111100111010101121212222121221211112112121121212221122221211212211212212212211211112121111111111111111111111111111", "positions_angstrom": [[5.346, 7.885, 5.694], [6.791, 5.822, 6.095], [5.728, 0.904, 14.215], [0.037, 2.566, 6.91], [10.054, 8.149, 10.548], [3.437, 4.273, 8.329], [8.814, 5.365, 12.424], [1.665, 0.792, 5.942], [3.639, 9.038, 11.535], [6.141, 0.806, 10.349], [1.586, 2.216, 6.704], [7.449, 5.402, 10.158], [8.098, 1.431, 12.87], [2.336, 8.826, 7.44], [7.049, 10.3, 9.506], [1.686, 3.254, 10.17], [7.77, 0.373, 6.543], [4.191, 5.452, 6.07], [6.173, 5.28, 12.32], [1.474, 7.513, 7.917], [5.294, 2.647, 12.123], [8.383, 5.905, 6.364], [7.542, 0.557, 8.138], [5.347, 9.317, 7.89], [9.937, 8.491, 6.154], [5.214, 8.133, 9.005], [2.143, 9.734, 6.079], [0.406, 3.946, 12.378], [7.775, 7.608, 11.822], [4.107, 8.355, 10.106], [9.105, 0.754, 11.854], [5.153, 6.782, 8.09], [8.458, 3.424, 8.23], [2.936, 6.747, 14.941], [2.932, 2.97, 9.144], [4.001, 0.143, 11.607], [5.375, 6.476, 6.493], [9.565, 9.797, 12.51], [8.534, 5.994, 7.989], [2.021, 8.794, 11.514], [9.028, 3.075, 6.732], [7.659, 2.179, 15.852], [9.847, 4.401, 9.998], [8.937, 9.77, 6.244], [0.809, 6.47, 12.026], [9.098, 7.178, 5.618], [3.725, 9.862, 5.638], [1.899, 6.135, 7.137], [8.366, 10.2, 10.596], [8.52, 4.809, 9.1], [8.876, 8.737, 11.442], [2.922, 4.879, 6.898], [5.168, 9.394, 6.262], [10.449, 7.977, 7.609], [6.979, 3.652, 15.83], [0.84, 8.941, 5.375], [6.674, 8.697, 9.643], [10.045, 1.821, 11.079], [6.943, 9.44, 19.028], [0.238, 3.351, 10.886], [6.382, 10.398, 5.829], [2.355, 1.893, 8.091], [1.052, 7.621, 10.929], [4.101, 2.256, 9.934], [5.444, 3.996, 13.054], [8.192, 1.866, 6.035], [4.859, 1.46, 11.104], [2.261, 3.598, 6.106], [1.642, 7.158, 9.487], [8.988, 4.465, 5.88], [10.374, 5.412, 12.886], [7.522, 5.934, 11.706], [4.075, 2.462, 24.2], [3.19, 1.453, 18.03], [2.786, 4.215, 24.57], [8.207, 6.01, 20.312], [1.41, 4.214, 23.1], [0.288, 9.464, 22.803], [8.067, 5.957, 22.609], [8.062, 9.459, 22.609], [1.931, 0.741, 20.936], [4.072, 9.462, 24.2], [9.503, 4.227, 20.447], [5.541, 5.963, 22.802], [5.226, 7.712, 24.621], [0.397, 7.448, 16.702], [2.814, 9.462, 22.617], [5.741, 4.077, 19.207], [2.922, 7.745, 18.809], [9.675, 5.975, 16.31], [7.013, 2.395, 18.974], [8.032, 7.711, 24.561], [6.95, 0.722, 20.987], [4.83, 8.967, 15.14], [1.409, 7.715, 23.102], [4.073, 5.102, 19.508], [2.781, 0.712, 24.571], [2.596, 9.309, 20.492], [1.453, 7.756, 21.048], [4.077, 5.962, 24.198], [6.818, 7.717, 20.974], [6.661, 4.214, 23.095], [9.677, 2.364, 18.768], [10.472, 7.715, 24.625], [5.228, 4.213, 24.622], [2.784, 7.715, 24.573], [0.993, 5.729, 19.22], [1.91, 4.235, 21.091], [9.32, 9.462, 24.192], [2.817, 5.966, 22.616], [0.29, 2.464, 22.804], [5.536, 9.464, 22.805], [4.612, 2.474, 19.977], [9.322, 2.463, 24.193], [5.347, 7.962, 19.512], [1.879, 2.925, 16.798], [5.224, 0.713, 24.624], [2.684, 2.529, 20.388], [8.03, 0.715, 24.558], [10.47, 0.713, 24.622], [7.108, 9.262, 16.946], [3.324, 1.792, 15.571], [8.033, 4.215, 24.57], [4.045, 7.609, 20.972], [6.653, 0.714, 23.092], [8.064, 2.471, 22.609], [8.311, 9.366, 20.549], [0.293, 5.965, 22.809], [10.475, 4.212, 24.624], [4.411, 9.836, 19.735], [1.407, 0.714, 23.1], [9.322, 5.961, 24.195], [6.92, 4.219, 20.883], [9.248, 7.69, 20.186], [6.656, 7.714, 23.092], [5.549, 0.349, 17.162], [2.671, 6.128, 20.475], [8.067, 7.496, 16.598], [5.597, 7.946, 17.444], [2.816, 2.46, 22.618], [1.718, 8.553, 17.513], [5.538, 2.464, 22.804], [8.362, 2.331, 20.422], [9.454, 0.5, 20.256], [0.266, 4.304, 17.0], [3.467, 4.437, 16.497], [9.08, 5.457, 18.371], [7.707, 10.029, 15.132], [7.951, 4.937, 15.801], [1.597, 3.227, 18.789], [5.726, 0.825, 19.306], [5.634, 6.503, 14.913], [3.83, 0.649, 16.688], [4.33, 8.117, 12.654], [1.687, 3.973, 14.866], [4.465, 7.603, 14.396], [3.027, 4.935, 14.966], [0.611, 1.292, 16.978], [10.187, 0.712, 18.315], [3.977, 4.488, 13.53], [6.259, 3.596, 14.37], [6.505, 6.249, 16.819], [2.81, 9.78, 16.435], [6.571, 6.061, 18.993], [7.275, 1.038, 14.499], [10.34, 5.808, 14.42], [0.012, 4.44, 18.908], [6.028, 4.102, 17.093], [8.946, 10.321, 17.644], [1.005, 9.844, 18.842]]}, "structure_after_r2SCAN": {"cell_angstrom": [10.5, 10.5, 30.0], "elements": "O O O O O O O O Si O Si O O O Si O Si O O Si O Si O O Si Si Si O O O Si O O O Si O Si O O O Si O O O O O O O O Si Si Si Si O Si O O O O Si O O Si O Si O Si O O O Si Si Hf O O Hf Hf O O O O Hf O O O O O Hf O Hf O O O O Hf O O Hf O Hf O Hf O O O O O O Hf O O O O Hf Hf Hf O Hf O O Hf O O O Hf O Hf O O O Hf Hf O O Hf O Hf O O O Hf O Hf O O O O O O O Sc O V O O V V O V O O Sc O O V O V O O O", "tags": "00101010110110110010100000011110010101010110100010100010111100111010101121212222121221211112112121121212221122221211212211212212212211211112121111111111111111111111111111", "positions_angstrom": [[5.346, 7.885, 5.694], [6.791, 5.822, 6.095], [5.868, 0.942, 14.18], [0.037, 2.566, 6.91], [10.107, 8.128, 10.566], [3.437, 4.273, 8.329], [8.928, 5.457, 12.39], [1.665, 0.792, 5.942], [3.677, 9.064, 11.53], [6.164, 0.812, 10.341], [1.586, 2.216, 6.704], [7.486, 5.43, 10.161], [8.168, 1.495, 12.778], [2.336, 8.826, 7.44], [7.061, 10.293, 9.51], [1.705, 3.287, 10.155], [7.77, 0.373, 6.543], [4.191, 5.452, 6.07], [6.273, 5.301, 12.309], [1.474, 7.513, 7.917], [5.356, 2.679, 12.092], [8.383, 5.905, 6.364], [7.542, 0.557, 8.138], [5.347, 9.317, 7.89], [9.937, 8.491, 6.154], [5.214, 8.133, 9.005], [2.143, 9.734, 6.079], [0.419, 3.915, 12.36], [7.811, 7.655, 11.804], [4.103, 8.388, 10.083], [9.17, 0.776, 11.797], [5.153, 6.782, 8.09], [8.458, 3.424, 8.23], [3.11, 6.865, 14.958], [2.932, 2.97, 9.144], [4.022, 0.173, 11.596], [5.375, 6.476, 6.493], [9.633, 9.835, 12.466], [8.534, 5.994, 7.989], [2.059, 8.81, 11.516], [9.028, 3.075, 6.732], [7.868, 2.233, 15.745], [9.862, 4.404, 9.972], [8.937, 9.77, 6.244], [0.942, 6.418, 11.968], [9.098, 7.178, 5.618], [3.725, 9.862, 5.638], [1.899, 6.135, 7.137], [8.404, 10.195, 10.56], [8.52, 4.809, 9.1], [8.934, 8.757, 11.435], [2.922, 4.879, 6.898], [5.168, 9.394, 6.262], [10.449, 7.977, 7.609], [7.182, 3.706, 15.75], [0.84, 8.941, 5.375], [6.68, 8.691, 9.631], [10.102, 1.814, 10.983], [7.262, 9.491, 18.915], [0.256, 3.357, 10.858], [6.382, 10.398, 5.829], [2.355, 1.893, 8.091], [1.118, 7.619, 10.93], [4.12, 2.269, 9.921], [5.541, 4.022, 13.036], [8.192, 1.866, 6.035], [4.888, 1.486, 11.101], [2.261, 3.598, 6.106], [1.677, 7.171, 9.473], [8.988, 4.465, 5.88], [10.484, 5.414, 12.864], [7.601, 5.975, 11.707], [4.435, 2.52, 24.089], [3.502, 1.507, 17.939], [3.146, 4.273, 24.459], [8.518, 6.071, 20.21], [1.77, 4.272, 22.99], [0.648, 9.523, 22.693], [8.427, 6.016, 22.499], [8.422, 9.517, 22.498], [2.265, 0.809, 20.816], [4.432, 9.52, 24.09], [9.845, 4.275, 20.363], [5.901, 6.021, 22.692], [5.586, 7.77, 24.51], [0.65, 7.459, 16.659], [3.174, 9.521, 22.507], [6.043, 4.115, 19.138], [3.224, 7.785, 18.694], [9.904, 6.007, 16.299], [7.327, 2.448, 18.858], [8.392, 7.769, 24.451], [7.293, 0.775, 20.865], [5.07, 9.006, 15.058], [1.769, 7.773, 22.991], [4.358, 5.113, 19.404], [3.141, 0.771, 24.461], [2.921, 9.374, 20.378], [1.79, 7.818, 20.931], [4.438, 6.02, 24.087], [7.159, 7.776, 20.861], [7.021, 4.272, 22.984], [9.973, 2.398, 18.659], [10.832, 7.773, 24.514], [5.588, 4.271, 24.512], [3.144, 7.773, 24.463], [1.3, 5.775, 19.107], [2.212, 4.294, 20.974], [9.68, 9.52, 24.082], [3.178, 6.024, 22.506], [0.65, 2.523, 22.693], [5.896, 9.523, 22.694], [4.942, 2.507, 19.901], [9.682, 2.522, 24.083], [5.672, 8.015, 19.42], [2.114, 2.943, 16.705], [5.584, 0.772, 24.514], [3.015, 2.593, 20.301], [8.39, 0.773, 24.447], [10.831, 0.772, 24.511], [7.398, 9.302, 16.862], [3.557, 1.859, 15.476], [8.393, 4.274, 24.46], [4.374, 7.652, 20.85], [7.014, 0.772, 22.982], [8.424, 2.53, 22.499], [8.639, 9.408, 20.443], [0.653, 6.024, 22.698], [10.835, 4.27, 24.513], [4.729, 9.886, 19.619], [1.767, 0.772, 22.989], [9.682, 6.02, 24.085], [7.26, 4.264, 20.772], [9.572, 7.736, 20.056], [7.016, 7.772, 22.981], [5.837, 0.404, 17.051], [2.984, 6.178, 20.368], [8.324, 7.528, 16.504], [5.878, 8.008, 17.338], [3.176, 2.518, 22.507], [2.013, 8.57, 17.406], [5.898, 2.523, 22.694], [8.675, 2.378, 20.306], [9.784, 0.528, 20.122], [0.526, 4.332, 16.936], [3.681, 4.512, 16.42], [9.345, 5.475, 18.307], [7.912, 10.07, 15.004], [8.169, 4.976, 15.702], [1.882, 3.258, 18.699], [6.045, 0.867, 19.204], [5.797, 6.517, 14.844], [4.11, 0.71, 16.582], [4.417, 8.15, 12.608], [1.874, 4.04, 14.813], [4.647, 7.645, 14.354], [3.187, 5.038, 14.93], [0.901, 1.324, 16.855], [10.486, 0.738, 18.215], [4.091, 4.569, 13.468], [6.387, 3.622, 14.326], [6.74, 6.294, 16.749], [3.087, 9.843, 16.353], [6.851, 6.118, 18.895], [7.422, 1.08, 14.437], [10.525, 5.835, 14.375], [0.339, 4.463, 18.847], [6.247, 4.148, 17.017], [9.253, 10.354, 17.515], [1.329, 9.898, 18.716]]}, "run_times": ["melt and quench of 2 cells with the learned potential PET-MAD, 64 runs (170 atoms): 3,135 to 6,532 s each on 4 vCPUs (AMD EPYC).", "r²SCAN relaxation, 127 runs (170 atoms): 95 to 1,466 s each on 16 vCPUs (AMD EPYC, Intel Xeon).", "HSE06 single point, 4 runs (170 atoms): 606 to 835 s each on 16 vCPUs (AMD EPYC)."]}